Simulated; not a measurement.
{"formula": "PdSe2", "space_group": "P2_1/c", "property": "point defect", "of": {"defect": "F on Se's site"}, "method": {"name": "DD-RSH-CAM supercell at one k-point, with the atoms held where r²SCAN+rVV10 left them after a search in PBEsol, and corrected for its size", "program": "VASP 6.6.1, with our DFT code for the band gap and the permittivities, and pydefect 0.10.1 for the correction", "known_error": "Seventeen donors' levels were 0.19 eV from measured ones on average, but the six deeper than 0.1 eV were 0.4 off and the worst 1.7."}, "notes": ["Charges from +1 to −3 were calculated, in a supercell of 48 atoms whose images lie 10.1 Å apart. There, at one mean-value k-point, away from Γ, VASP relaxed 20 defect structures with PBEsol, and then, with r²SCAN+rVV10, the best at each charge that the defect held. A relaxation stops, often at its first step in the second functional, once it is predicted to gain under 4 meV more in the first or 8 meV in the second, and that gain is counted. One that runs out of steps may have up to 50 meV left. The size correction (after Kumagai and Oba) uses a static permittivity of 9.0 to 18.1 by axis.", "VASP then ran DD-RSH-CAM on four of the defect's structures and on the perfect cell, with the atoms held. Those are the states that were stable in r²SCAN or might become so, and the hybrid hasn't tested any other charge. The valence-band top is the perfect cell's highest level, moved by r²SCAN's step from its k-point to the true top, and the gap of 1.1 eV is DD-RSH-CAM's by our DFT code. DD-RSH-CAM's share of exact exchange falls from 100% at short range to 7% at long range, which is the inverse of the crystal's electronic permittivity, and is half way between at 0.4 Å. Where a band edge is made of d levels whose shell isn't full, DD-RSH-CAM's gap can be far too wide: by 1 to 3 eV in the monoxides from MnO to NiO (Liu et al., 2020, J. Phys.: Condens. Matter 32, 015502). In our tests it is 0.7 eV too wide in TiO₂, whose shell is empty, and in LiCoO₂, whose cobalt has no moment, it is 6.5 eV where HSE06 gives 4.2.", "This method has missed carriers that trap themselves on low-spin Co in its oxides, so it may miss one on Pd here, and a level near a band edge may in truth be deeper.", "Only the nearest neighbours are listed, so longer bonds may be left out."], "caution": "Some of these results are doubtful; see the notes after them.", "structure": {"cell": {"a": 4.176, "b": 5.723, "c": 5.88, "beta": 110.62}, "sites": [["Pd", "2a", 0, 0, 0], ["Se", "4e", 0.191, 0.1098, 0.6658]], "relaxed_in": "r²SCAN+rVV10", "starting_structure": "a calculated one from the Alexandria database"}, "values": {"host_band_gap_eV": 1.07, "stable_charges": [0, -1], "transition_levels": [{"charges": "0/-1", "above_valence_band_eV": 0.66, "below_conduction_band_eV": 0.41}]}, "ground_state": {"method": "r²SCAN+rVV10", "program": "our DFT code", "energy_above_hull_meV_per_atom": 10, "magnetic_order": "none"}, "notes_on_the_results": {"notes": ["As the Fermi level rises through the gap, the defect's charge goes from 0 to −1. (0/−1) lies 0.66 eV above the valence-band top and 0.41 eV below the conduction-band bottom. No positive state was found to be stable in the gap (though the crossing (+1/0) lies only 0.23 eV inside the valence band).", "Counting from the valence-band top, the study from r²SCAN+rVV10's energies, in HSE06's gap of 1.0 eV, has (0/−1) at 0.65 eV. That puts (0/−1) 0.38 eV below HSE06's conduction-band bottom. Not all of that study's levels are settled.", "At a charge of 0, with one unpaired electron and 59% of the atoms' spin on one Se, it has 2 Pd at 2.15 Å, where Se had 1 Se at 2.40 Å and 2 Pd at 2.45 Å (of which 1 Se is now 2.84 Å away), and lies 0.6 Å off the site. At a charge of −1, it has 2 Pd at 2.15 Å, where Se had 1 Se at 2.40 Å and 2 Pd at 2.45 Å (of which 1 Se is now 2.97 Å away), and lies 0.6 Å off the site.", "The remaining notes are on the crystal's structure and ground state.", "The crystal lies 10 meV per atom above another structure of this formula, one built by analogy with a form of PtSe₂, in space group P-3m1.", "In r²SCAN+rVV10, a gap as narrow as this crystal's is often half the real one, or less."]}, "run_times": {"this_property": ["Our DFT code, r²SCAN DFPT permittivity and Born charges with their ground state (6 atoms, 320 k-points, further k-points of its own for the field's response): 47 s on 16 vCPUs (AMD EPYC).", "Our DFT code, RPA@r²SCAN dielectric matrix at one q-point with its ground state (6 atoms, 4 k-points, 1,181 empty bands, 150 eV screening cutoff): 15 s on 16 vCPUs (Intel Xeon).", "Our DFT code, DD-RSH-CAM single point (6 atoms, 126 k-points): 56 s on 16 vCPUs (Intel Xeon).", "Our DFT code, DD-RSH-CAM's screened stand-in single point with band energies (6 atoms, 126 k-points, bands at 8 k-points): 2.3 min on 16 vCPUs (Intel Xeon).", "Our DFT code, r²SCAN single point, 2 runs (6 atoms): 7 s (72 k-points) and 16 s (320 k-points) on 4 vCPUs (AMD EPYC).", "Our DFT code, r²SCAN single point with band energies (6 atoms, 162 k-points, bands at 277 k-points): 10 s on 16 vCPUs (AMD EPYC).", "Our DFT code, r²SCAN single point with band energies, 2 runs (6 atoms, 162 k-points): 10 s (bands at 15 k-points) and 12 s (bands at 44 k-points) on 4 vCPUs (AMD EPYC).", "Our DFT code, HSE06 single point with band energies (6 atoms, 126 k-points, bands at 8 k-points): 2.4 min on 16 vCPUs (Intel Xeon).", "Our DFT code, r²SCAN single point with band energies (6 atoms, 160 k-points, bands at 4 k-points): 16 s on 4 vCPUs (Intel Xeon).", "Our DFT code, r²SCAN DFPT Γ-point phonons, permittivity and Born charges with their ground state (6 atoms, 320 k-points, further k-points of its own for the field's response): 1.8 min on 16 vCPUs (Intel Xeon).", "pydefect, finite-size charge corrections, 24 runs: 1 to 3 s each on 4 vCPUs, summing to 51 s.", "Its runs, timed or not, include those on the perfect crystal, and the semilocal search for the defect's structures."]}}